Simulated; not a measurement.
{"formula": "Mg6Pd5Au", "space_group": "Cmmm", "property": "plasma frequency and Fermi velocity", "method": {"name": "r²SCAN", "program": "The DFT code and BoltzTraP2 26.3.1", "known_error": "In our tests on 28 metals, its plasma frequencies missed the measured ones by 13% in the median and were mostly too high, most of all in the magnets Fe and FeSn, at 1.7 and 2.6 times the measured."}, "notes": ["BoltzTraP2 interpolated the bands from 9255 irreducible k-points. The sums over the Fermi surface are at 300 K, without spin–orbit coupling. The plasma frequency is Drude's, unscreened. All electrons are taken to have one mean free path λ, which isn't calculated. Correlations that make electrons heavier are left out."], "values": {"plasma_frequency_eV": 6.94, "rms_fermi_velocity_1e5_m_per_s": 9.19, "resistivity_times_mean_free_path_1e-16_ohm_m2": 9.73, "lowest_plasma_frequency_eV": 6.63, "highest_plasma_frequency_eV": 7.17, "resistivity_times_mean_free_path_along_best_axis_1e-16_ohm_m2": 9.27, "resistivity_times_mean_free_path_along_worst_axis_1e-16_ohm_m2": 10.2}, "structure": {"cell": {"a": 4.498, "b": 13.495, "c": 6.324}, "sites": [["Mg", "4k", 0, 0, 0.2455], ["Mg", "8n", 0, 0.3315, 0.2477], ["Pd", "2b", 0.5, 0, 0], ["Pd", "4i", 0, 0.166, 0], ["Pd", "4j", 0, 0.1669, 0.5], ["Au", "2c", 0.5, 0, 0.5]], "relaxed_in": "r²SCAN", "starting_structure": "a calculated one from the Alexandria database"}, "ground_state": {"method": "r²SCAN", "program": "dft", "energy_above_hull_meV_per_atom": 2, "magnetic_order": "none"}, "notes_on_the_results": {"notes": ["The plasma frequency is 7.17 eV along a, 7.01 along b and 6.63 along c, with a root mean square of 6.94. On their own k-mesh, these sums have 0.35 states per eV and atom at the Fermi level.", "The resistivity times λ is 9.27 × 10⁻¹⁶ Ω m² along a, 9.78 along b and 10.2 along c, with a harmonic mean of 9.73."]}, "run_times": {"this_property": ["r²SCAN single point with band energies, 24 runs (12 atoms, 216 k-points): from 9 s (bands at 83 k-points) to 30 s (bands at 845 k-points) on 16 vCPUs (AMD EPYC), summing to 9.1 min.", "BoltzTraP2, band interpolation and Boltzmann transport, 4 runs (12 atoms, 7 bands): from 13 s (478 irreducible k-points) to 17 s (1,222 irreducible k-points) on 4 vCPUs (AMD EPYC), summing to 60 s.", "BoltzTraP2, band interpolation and Boltzmann transport, 2 runs (12 atoms, 7 bands): 46 s (3,381 irreducible k-points) and 4.6 min (9,255 irreducible k-points) on 32 vCPUs.", "Together these used 5.4 vCPU-hours."]}}